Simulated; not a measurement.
{"formula": "C22H24Eu2O16", "space_group": "P-1", "property": "relaxed structure and formation energy", "method": {"name": "r²SCAN+rVV10", "program": "dft", "known_error": "On molecular and organic crystals with hydrogen in our tests, none with a Hubbard U, it put 14 formation energies 0.1 eV per atom below their measured enthalpies, and made volumes 5% too small, on average. Its competing phases and elements may have used one too. Put on one zero, their energies agreed within 0.13 meV per atom in nine of ten, but about one magnetic run in fifty ended in another state."}, "notes": ["DFT took every step of the relaxation. No distortion of lower symmetry was looked for, except any that an order of spins or orbitals brings, so the crystal may be unstable against one.", "The hull is built from a list of measured and predicted phases of these elements, in the same method. Most of those were relaxed by a learned potential and then loosely by DFT, which in a few left the potential's cell as it was.", "The formula unit of a net moment is EuH₁₂C₁₁O₈.", "The formation energy leaves out zero-point energy, which matters with so much hydrogen.", "An organic compound can lie far above the hull and still keep, since its bonds change only over high barriers.", "The groups are judged by their atoms' distances, and leave out bonds to metals.", "A label such as H1 counts that element's sites, in the structure's order.", "Our list of phases has no other structure of this formula, so none was compared.", "r²SCAN puts Eu's filled 4f levels too high, which narrows the gap of a compound of divalent Eu or closes it, and its volume can be 5% too small. It also binds trivalent Eu too weakly, by about 0.6 eV for each Eu atom beyond its usual error, in our test against measurement.", "Beside the open 4f shell of trivalent Ce, Eu or Yb, the gap in r²SCAN+rVV10 usually opens at the 4f levels, and was 4 to 8 times too narrow in our tests on five oxides.", "r²SCAN+rVV10 can choose the wrong magnetic order, or give one to a crystal that really has none."], "caution": "Some of these results are doubtful; see the notes after them.", "structure": {"cell": {"a": 6.777, "b": 9.858, "c": 10.57, "alpha": 90.91, "beta": 110.65, "gamma": 108.13}, "sites": [["Eu", "2i", 0.246, 0.4091, 0.0802], ["H", "2i", -0.0061, 0.6499, 0.6756], ["H", "2i", 0.1204, 0.8825, 1.0114], ["H", "2i", 0.1175, 0.8672, 0.3467], ["H", "2i", 0.1411, 0.4143, 0.5838], ["H", "2i", 0.1346, 0.6041, 0.4301], ["H", "2i", 0.2373, 0.7662, 0.0447], ["H", "2i", 0.187, 0.8421, 0.5895], ["H", "2i", 0.2721, 0.6726, 0.6849], ["H", "2i", 0.0915, 0.1436, 0.87], ["H", "2i", 0.3306, 0.252, 0.8752], ["H", "2i", 0.4272, 0.3257, 0.4531], ["H", "2i", 0.3847, 0.0576, 0.7655], ["C", "2i", 0.0219, 0.472, 0.569], ["C", "2i", 0.1172, 0.5964, 0.6869], ["C", "2i", 0.2333, 0.1134, 0.2385], ["C", "2i", 0.1748, 0.5451, 0.8238], ["C", "2i", 0.2, 0.9618, 0.4236], ["C", "2i", 0.2679, 0.0979, 0.3846], ["C", "2i", 0.2406, 0.9477, 0.56], ["C", "2i", 0.3747, 0.2197, 0.4829], ["C", "2i", 0.3501, 0.0687, 0.6586], ["C", "2i", 0.4169, 0.2053, 0.6201], ["C", "2i", 0.4658, 0.6643, 0.2762], ["O", "2i", 0.1206, 0.0053, 0.1489], ["O", "2i", 0.0295, 0.5046, 0.8782], ["O", "2i", 0.116, 0.7892, -0.0245], ["O", "2i", 0.1956, 0.2442, 0.8928], ["O", "2i", 0.3257, 0.2378, 0.214], ["O", "2i", 0.3667, 0.5376, 0.8859], ["O", "2i", 0.4171, 0.6784, 0.1492], ["O", "2i", 0.4175, 0.541, 0.3116]], "relaxed_in": "r²SCAN+rVV10", "before_relaxation": {"source": "a measured one from the Crystallography Open Database", "space_group": "P-1", "cell": {"a": 6.883, "b": 10.105, "c": 10.569, "alpha": 93.3, "beta": 108.3, "gamma": 108.67}, "sites": [["Eu", "2i", 0.2441, 0.4151, 0.0789], ["H", "2i", 0.0531, 0.6507, 0.6881], ["H", "2i", 0.0932, 0.8536, 0.993], ["H", "2i", 0.1077, 0.8891, 0.3412], ["H", "2i", 0.1102, 0.4135, 0.5681], ["H", "2i", 0.1163, 0.5878, 0.428], ["H", "2i", 0.162, 0.784, 0.0925], ["H", "2i", 0.2124, 0.8606, 0.564], ["H", "2i", 0.2794, 0.6505, 0.6855], ["H", "2i", 0.293, 0.173, 0.9777], ["H", "2i", 0.355, 0.2662, 0.899], ["H", "2i", 0.3919, 0.312, 0.4576], ["H", "2i", 0.404, 0.057, 0.7353], ["C", "2i", 0.0219, 0.4718, 0.5667], ["C", "2i", 0.1407, 0.5917, 0.6906], ["C", "2i", 0.1703, 0.1279, 0.2338], ["C", "2i", 0.1828, 0.538, 0.8233], ["C", "2i", 0.1854, 0.9682, 0.4096], ["C", "2i", 0.2388, 0.1043, 0.3766], ["C", "2i", 0.2475, 0.9512, 0.5427], ["C", "2i", 0.3546, 0.2214, 0.4791], ["C", "2i", 0.3625, 0.0689, 0.6453], ["C", "2i", 0.4154, 0.2045, 0.6134], ["C", "2i", 0.4652, 0.6659, 0.2799], ["O", "2i", 0.0194, 0.0332, 0.145], ["O", "2i", 0.0361, 0.5026, 0.8757], ["O", "2i", 0.1096, 0.7752, 0.0068], ["O", "2i", 0.2542, 0.2324, 0.9315], ["O", "2i", 0.2564, 0.25, 0.2142], ["O", "2i", 0.3635, 0.5245, 0.8829], ["O", "2i", 0.4109, 0.6792, 0.1547], ["O", "2i", 0.4207, 0.5462, 0.3116]]}}, "values": {"formation_energy_eV_per_atom": -0.79, "energy_above_hull_meV_per_atom": 112, "cohesive_energy_eV_per_atom": 5.1, "band_gap_eV": 0.46, "gap_is_direct": false, "least_direct_gap_eV": 0.5, "density_g_per_cm3": 2.27, "volume_Å3_per_atom": 9.71, "magnetic_order": "ferromagnetic", "kind_of_order_is_decided_in_this_method": false, "net_moment_μB_per_formula_unit": 6.0, "covalent_groups_of_non_metals_per_formula_unit": {"C6H8O4": 1, "H2O": 4, "C8H4O4": 2}, "dimensions_of_bonding": 2, "is_polar": false, "nearest_neighbours_Å": {"H–O": 0.98, "H–C": 1.08, "C–O": 1.25, "C–C": 1.39, "Eu–O": 2.29}, "neighbours": {"Eu": "9 O at 2.29 to 2.67 Å", "H1, H3, H4, H5, H7, H8, H11 and H12": "1 C at 1.08 to 1.10 Å", "H2 and H6": "1 O at 0.98 Å, facing 1 O at 1.79 to 1.88 Å (O–H···O 151 to 165°)", "H9 and H10": "1 O at 0.98 to 0.99 Å, facing 1 O at 1.65 to 1.75 Å (O–H···O 163 to 164°)", "C1 and C2": "2 H at 1.09 to 1.10 Å (108 to 110° apart) and 2 C at 1.50 to 1.54 Å (C–C–C 111 to 112°)", "C3, C4 and C11": "2 O at 1.25 to 1.29 Å (119 to 124° apart) and 1 C at 1.48 to 1.50 Å", "C5, C7, C8 and C9": "1 H at 1.08 Å and 2 C at 1.39 to 1.40 Å (C–C–C 120°)", "C6 and C10": "3 C at 1.39 to 1.50 Å", "O1": "1 C at 1.25 Å", "O2 and O6": "1 C at 1.26 to 1.27 Å and 2 Eu at 2.40 to 2.67 Å", "O3 and O4": "2 H at 0.98 to 0.99 Å (106 to 111° apart) and 1 Eu at 2.40 to 2.48 Å", "O5, O7 and O8": "1 C at 1.26 to 1.29 Å and 1 Eu at 2.29 to 2.52 Å"}, "shortest_distances_of_other_pairs_Å": {"Eu–C": 2.86}, "lowest_mixture_of_other_formulas": [{"formula": "H2O", "space_group": "R-3", "share_of_atoms": 0.469, "formation_energy_eV_per_atom": -1.067, "structure_is_from": "the Materials Project"}, {"formula": "C", "share_of_atoms": 0.333}, {"formula": "Eu(OH)3", "space_group": "P6_3/m", "share_of_atoms": 0.146, "formation_energy_eV_per_atom": -1.885, "structure_is_from": "the Materials Project"}, {"formula": "EuCO3", "space_group": "Pnma", "share_of_atoms": 0.052, "formation_energy_eV_per_atom": -2.442, "structure_is_from": "the Materials Project"}], "energy_above_that_mixture_meV_per_atom": 112}, "measured": ["The calculation began from the structure of COD 7063619 (Sen et al., New Journal of Chemistry, 2025, doi:10.1039/D4NJ05061D)."], "notes_on_the_results": {"notes": ["The lowest orders that were compared lie within 1 meV per magnetic atom of each other, so in this method the crystal would order only below about 10 K, if at all, unless other pairs of spins couple more strongly.", "The crystal's relaxation moved far from the starting structure.", "Through its 9 O, Eu shares edges with 2 Eu. That count leaves out C.", "The strongest bonds, judged by their lengths, form layers, and the shortest contact between those is H–O at 1.65 Å. Between atoms other than H it is O–O at 2.62 Å.", "Started from a learned potential's guess instead, DFT ends with 52 of the 64 atoms over 0.15 Å from the places that are given, by up to 1.43 Å for O, in a cell that is strained by up to 5%. That is 13 meV higher for all 64 atoms together.", "The formation energy is relative to distorted bcc Eu (antiferromagnetic in r²SCAN+rVV10), H₂ molecules, graphite and O₂ molecules.", "Its Eu has a moment of about 6 μB, which marks it as trivalent, or nearly so. The real trivalent ion has no moment in its ground state, since its orbital moment, which is left out here, cancels its spin. r²SCAN+rVV10 also puts its one empty majority-spin 4f level at or just above the Fermi level, which closes any real gap or makes it far too narrow.", "The magnetic order is undecided, since the lowest states are too close to rank with confidence.", "The band gap is indirect, from the zone-boundary point k = (0, 0.5, −0.5) to the zone-boundary point k = (0.5, −0.5, 0). Both edges of the gap belong to the majority spin. The least direct gap within one spin lies at the zone-boundary point k = (0, 0.5, −0.5). Here k is in the reciprocal axes of the conventional cell."]}, "run_times": {"relaxation_and_ground_state": ["The learned potential PET-OMat, first guess at the structure, which DFT may not use (64 atoms): 39 s on 4 vCPUs (AMD EPYC).", "r²SCAN+rVV10 single point, 43 runs (spin-polarised): from 27 s (64 atoms, 18 k-points) to 2.0 min (128 atoms, 24 k-points, light settings) on 16 vCPUs, summing to 35 min.", "r²SCAN+rVV10 relaxation, 12 runs (spin-polarised): from 53 s (64 atoms, 40 k-points, 2 steps) to 2.8 min (128 atoms, 40 k-points, 2 steps) on 16 vCPUs (AMD EPYC), summing to 22 min.", "r²SCAN+rVV10 single point with band energies, 2 runs (64 atoms, 80 k-points, spin-polarised): 1.8 min (bands at 46 k-points) and 3.1 min (bands at 156 k-points) on 16 vCPUs (AMD EPYC).", "Together these used 17 vCPU-hours."]}}